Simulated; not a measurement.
{"formula": "SrMn2V2O8", "space_group": "I4_1cd", "property": "orbital make-up of the electronic states", "method": {"name": "r²SCAN+U (U = 1.7 eV on Mn and 1 eV on V), with Löwdin's projections of the states", "program": "our DFT code", "known_error": "In our tests on eleven compounds of Cr to Ni, VASP's U, which acts on other orbitals than our DFT code's, gave the d states 1 to 9 points more of the valence edge, in one made the lowest empty state another band's, and moved the d states' centre up by up to 0.4 eV and the anion's p down by up to 0.6 in the five where those were compared, while another choice of orbitals often changes a share by 10 to 60% of itself."}, "notes": ["Our DFT code projects the states on free atoms' orbitals, made orthogonal by Löwdin's method, and our own script averages over energy, so counts and shares are approximate.", "A shell's centre is the mean energy of the middle 80% of its filled states, over all its element's atoms, and its marks are the means around their 10% and 90% points. Its count includes its share of the bonds, so a formally empty shell has one too.", "What a shell has below the lowest energy that is counted, as in the 2s bands of N, O and F, is left out, so its count can be short.", "Energies are from the valence-band top, and states are counted down to −12 eV. A shell may have gaps between its marks, so its centre is a mean and needn't be a level. Weight in a distant band can pull a mark far out, and the centre too.", "The U lowers the filled states of the shell that it acts on and raises the empty ones, so these figures depend on its size.", "The shares of the highest filled and the lowest empty state are means over any states that are degenerate with them. Those within 0.3 eV can differ, since a flatter band nearby can outweigh that state.", "The rest of the states lies in shells that aren't named, such as most elements' outer s, or in no orbital, as between the atoms. Most metals' empty p shells aren't projected on, so their neighbours' counts and shares take in part of that weight.", "The empty d shell of Sr is projected on for the shares, and not for the counts.", "The d shell of Sr is wide enough to take in part of the neighbours' states, so its weight in the filled states can be too high.", "The remaining notes are on the crystal's structure and ground state.", "In our tests on oxides of divalent Mn or Ni, the gap in r²SCAN with a U was mostly too narrow, by up to 1.8 eV.", "r²SCAN+U can choose the wrong magnetic order, or give one to a crystal that really has none."], "structure": {"cell": {"a": 12.437, "c": 8.671}, "sites": [["Sr", "8a", 0, 0, 0], ["Mn", "16b", 0.1675, 0.17, 0.2961], ["V", "16b", 0.0785, 0.264, 0.9284], ["O", "16b", 0.0014, 0.1757, 0.3349], ["O", "16b", 0.0025, 0.3582, 0.5156], ["O", "16b", 0.1537, 0.1865, 0.0548], ["O", "16b", 0.1563, 0.3321, 0.794]], "relaxed_in": "r²SCAN+U (U = 1.7 eV on Mn and 1 eV on V)", "starting_structure": "a calculated one from the Materials Project"}, "values": {"filled_shells": {"Mn 3d": {"electrons_per_atom": 5.1, "centre_eV": -2.42, "lower_mark_eV": -5.1, "upper_mark_eV": -0.2}, "V 3d": {"electrons_per_atom": 2.9, "centre_eV": -4.41, "lower_mark_eV": -5.5, "upper_mark_eV": -2.0}, "O 2p": {"electrons_per_atom": 5.0, "centre_eV": -3.6, "lower_mark_eV": -5.3, "upper_mark_eV": -1.7}}, "shares_within_0.3_eV_of_the_valence_band_top_percent": {"Mn 3d": 52, "O 2p": 35, "V 3d": 9, "the rest": 4}, "shares_within_0.3_eV_of_the_conduction_band_bottom_percent": {"V 3d": 69, "O 2p": 21, "Mn 3d": 4, "Sr 4d": 1, "the rest": 5}, "shares_of_the_highest_filled_state_percent": {"Mn 3d": 51, "O 2p": 39, "V 3d": 5, "the rest": 4}, "shares_of_the_lowest_empty_state_percent": {"V 3d": 72, "O 2p": 17, "Mn 3d": 4, "Sr 4d": 2, "the rest": 6}}, "ground_state": {"method": "r²SCAN+U", "program": "our DFT code", "energy_above_hull_meV_per_atom": 0, "magnetic_order": "antiferromagnetic"}, "run_times": {"this_property": ["Our DFT code, r²SCAN+U single point with density of states, 2 runs (52 atoms, 4×4×4 k-mesh, 8×8×8 k-mesh for the density of states, spin-polarised): 22 to 27 min each on 16 vCPUs (AMD EPYC).", "Of these, the runs added for the analysis of the shells (methods run: r²SCAN+U) used 7.3 vCPU-hours.", "Of these, the runs added for the analysis of the band edges (methods run: r²SCAN+U) used 5.9 vCPU-hours.", "A calculation may also rest on runs that weren't added for it."]}}